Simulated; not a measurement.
{"formula": "Sr3O2(SO4)", "space_group": "Cmc2_1", "property": "effective masses", "method": {"name": "r²SCAN without spin–orbit coupling or phonons, as the bare bands' conductivity masses, averaged over each edge's carriers at 300 K", "program": "The DFT code and BoltzTraP2 26.3.1", "known_error": "In our tests against HSE06 with spin–orbit coupling, r²SCAN's mean masses were 8% off for the electrons of 12 semiconductors and 13% off for the holes of nine, which were mostly too light."}, "notes": ["A carrier's mass is the harmonic mean over directions.", "The distance to the next band is the least at one k-point, among the states within 0.1 eV of the edge.", "Values are capped at 50 mₑ. A heavier mass is only rough, and the interpolation's noise can make it far too light.", "The remaining notes are on the crystal's structure and ground state.", "The gap in r²SCAN is typically 20 to 30% too narrow, by our tests."], "values": {"electron_mass_mₑ": 0.51, "electron_masses_by_direction_mₑ": {"along c": 0.46, "along a": 0.54, "along b": 0.56}, "electron_density_of_states_mass_mₑ": 0.51, "effective_density_of_conduction_states_at_300_K_per_cm3": 9.1e+18, "conduction_bottom_at": "Γ", "distance_to_the_next_conduction_band_eV": 1.53, "hole_mass_mₑ": 2.3, "hole_masses_by_direction_mₑ": {"along c": 0.78, "along a": "over 50", "along b": "over 50"}, "hole_density_of_states_mass_mₑ": 8.7, "effective_density_of_valence_states_at_300_K_per_cm3": 6.4e+20, "valence_top_at": "Γ", "distance_to_the_next_valence_band_eV": 0.33}, "structure": {"cell": {"a": 9.627, "b": 11.678, "c": 6.05}, "sites": [["Sr", "4a", 0, 0.0882, 0], ["Sr", "8b", 0.2131, 0.3976, 0.002], ["S", "4a", 0, 0.3252, 0.5039], ["O", "4a", 0, 0.2951, 0.7445], ["O", "4a", 0, 0.4517, 0.4792], ["O", "8b", 0.1255, 0.2773, 0.3954], ["O", "8b", 0.163, 0.0012, 0.25]], "relaxed_in": "r²SCAN", "starting_structure": "a calculated one from the Alexandria database"}, "ground_state": {"method": "r²SCAN", "program": "dft", "energy_above_hull_meV_per_atom": 110, "magnetic_order": "none"}, "notes_on_the_results": {"notes": ["Holes, whose edge lies at Γ: 0.78 mₑ along c, 1000 along a and 1900 along b, with a harmonic mean of 2.34. Their density-of-states mass, with all bands and valleys, is 8.70 mₑ. At the edge's own wavevector, the next band lies 0.41 eV lower. Among the states within 0.1 eV of the edge, that vertical distance falls to about 0.33 eV."]}, "run_times": {"this_property": ["r²SCAN single point with band energies, 5 runs (20 atoms, 32 k-points): from 12 s (bands at 39 k-points) to 40 s (bands at 320 k-points) on 16 vCPUs (AMD EPYC), summing to 2.4 min.", "r²SCAN single point with band energies (20 atoms, 32 k-points, bands at 1 k-point): 13 s on 4 vCPUs (AMD EPYC).", "BoltzTraP2, band interpolation and Boltzmann transport (20 atoms, 3 bands, 404 irreducible k-points): 3 s on 4 vCPUs (AMD EPYC).", "Together these used 39 vCPU-minutes."]}}